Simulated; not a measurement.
{"formula": "K2CaMgF6", "space_group": "P4/mmm", "property": "Bader charges", "method": {"name": "r²SCAN, with Bader's analysis of the density", "program": "our DFT code", "known_error": "In our tests on over 100 crystals, our DFT code's and VASP's mean charges of an element differed by 0.01 e in the median, and by about 0.3 e at most, in perchlorates, where our DFT code's match a calculation with all the electrons."}, "notes": ["Sites are numbered by element in the order of the structure's list, and are given only where an element's atoms differ by 0.05 e or more.", "A Bader charge is not an oxidation state: in a salt it's usually smaller, and in an alloy it also counts how the atoms share the space.", "Our own script averages the atoms' charges, and gives any maximum of the density on a bond between two like atoms of a non-metal or metalloid to those atoms.", "The remaining notes are on the crystal's structure and ground state.", "The gap of a halide in r²SCAN is typically 25 to 35% too narrow, by our tests."], "values": {"mean_charges_e": {"K": 0.9, "Ca": 1.65, "Mg": 1.79, "F": -0.87}, "charges_of_unlike_sites_e": {"F1": -0.84, "F2": -0.9, "F3": -0.87}, "mean_basin_volumes_Å3": {"K": 19.3, "Ca": 10.8, "Mg": 4.5, "F": 15.7}}, "structure": {"cell": {"a": 5.897, "c": 4.265}, "sites": [["K", "2e", 0, 0.5, 0.5], ["Ca", "1a", 0, 0, 0], ["Mg", "1c", 0.5, 0.5, 0], ["F", "1b", 0, 0, 0.5], ["F", "1d", 0.5, 0.5, 0.5], ["F", "4j", 0.2653, 0.2653, 0]], "relaxed_in": "r²SCAN", "starting_structure": "a calculated one, made by putting other elements into a structure from the Materials Project or the Crystallography Open Database and relaxing it with the learned potential PET-OMat"}, "ground_state": {"method": "r²SCAN", "program": "our DFT code", "energy_above_hull_meV_per_atom": 32, "magnetic_order": "none"}, "run_times": {"this_property": ["Our DFT code, r²SCAN single point with Bader charges (10 atoms, 250 k-points): 20 s on 4 vCPUs (Intel Xeon)."]}}